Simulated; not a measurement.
{"formula": "Li2InGaS4", "space_group": "I-4", "property": "refractive index and optical absorption", "method": {"name": "r²SCAN by independent particles, moved to HSE06's gap, without excitons, local fields, phonons or spin–orbit coupling", "program": "dft", "known_error": "In our tests on 54 crystals with direct gaps over 1.2 eV, it missed the refractive index measured below the gap by 3% on average, while Abbe numbers were about a quarter too high, and absorption near the edge was often only half the measured."}, "notes": ["The onsets share the error of HSE06's gap. In our tests on 150 semiconductors to which it gave 1 to 4 eV, HSE06 missed the measured gap by 0.3 eV on average, and was up to about 1 eV too narrow in ionic ones.", "The remaining notes are on the crystal's structure and ground state.", "The gap in r²SCAN is typically 20 to 30% too narrow, by our tests."], "structure": {"cell": {"a": 5.64, "c": 10.759}, "sites": [["Li", "2a", 0, 0, 0], ["Li", "2c", 0, 0.5, 0.25], ["In", "2b", 0, 0, 0.5], ["Ga", "2d", 0, 0.5, 0.75], ["S", "8g", 0.2332, 0.2583, 0.8688]], "relaxed_in": "r²SCAN", "starting_structure": "a calculated one from the Open Quantum Materials Database"}, "values": {"refractive_index_at_long_wavelengths": 2.16, "electronic_permittivity": 4.67, "refractive_index_at_589_nm": 2.25, "refractive_index_at_589_nm_by_polarisation": {"across c": 2.24, "along c": 2.26}, "birefringence_at_long_wavelengths": 0.01, "birefringence_at_589_nm": 0.015, "abbe_number": 18, "onset_of_direct_absorption_at_1_per_μm_eV": 3.74, "onset_above_band_gap_eV": 0.06, "onset_of_direct_absorption_at_10_per_μm_eV": 4.31, "direct_absorption_at_589_nm_per_μm": 0, "efficiency_of_an_ideal_solar_cell_0.5_μm_thick_by_direct_absorption_percent": 0.5}, "ground_state": {"method": "r²SCAN", "program": "dft", "energy_above_hull_meV_per_atom": 2, "magnetic_order": "none"}, "notes_on_the_results": {"notes": ["Every transition is moved up by 0.58 eV, which makes the least direct gap 3.68 eV, as in HSE06. That is also its band gap.", "The transition across r²SCAN's least direct gap, at Γ, is allowed: its Kane energy 2|p|²/m is 2.78 eV, as a mean over polarisations (0.00 across c and 8.4 along c). Another strong transition lies only 0.09 eV higher, and isn't counted.", "Some polarisation reaches 1 per μm at 3.69 eV, and at 3.78 eV all of them do, a spread of 0.09 eV. By axis, it is first reached at 3.78 eV across c and 3.69 eV along c.", "Up to 11 eV, the mean ε₂, smoothed by 0.1 eV, has a peak of 7.5 at 7.1 eV."]}, "run_times": {"this_property": ["HSE06 single point with band energies (8 atoms, 32 k-points, bands at 1 k-point): 8 s on 16 vCPUs (AMD EPYC).", "r²SCAN single point with independent-particle optics (8 atoms, 5×5×5 k-mesh, 61 bands, k·p interpolation between the k-points): 33 s on 4 vCPUs (AMD EPYC).", "r²SCAN single point with independent-particle optics (8 atoms, 5×5×5 k-mesh, 1 k-point for the optics, 16 empty bands): 10 s on 4 vCPUs (AMD EPYC).", "Together these used 5.0 vCPU-minutes."]}}